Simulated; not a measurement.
{"formula": "Ba4Ga4SnSe12", "space_group": "P-42_1c", "property": "the band gap as a Kohn–Sham gap plus an explicit derivative discontinuity", "method": {"name": "the GLLB-SC potential, starting from the crystal as relaxed in r²SCAN+rVV10", "program": "GPAW 26.7.0", "run_in": "GLLB-SC", "in_general": "Kuisma and colleagues' potential (2010) models exact exchange, and jumps when an electron is added. It runs self-consistently on the ground state's structure, in any antiferromagnetic order, without spin–orbit coupling. Against measured gaps (Tran and Blaha's list, 2017), at measured cells, ours err by 0.35 eV without bias for 29 common s–p semiconductors. They average 0.8 eV too high for 19 wide-gap insulators, and 0.9 too low for four copper(I) compounds. GPAW gives the levels and the discontinuity, and our own scripts find the band edges. Any check in JDFTx uses pseudopotentials from an atomic solver of our own, since it can't read GPAW's files."}, "values": {"band_gap_in_GLLB-SC_in_eV": 2.77, "excess_of_the_least_direct_gap_over_the_band_gap_in_GLLB-SC_in_eV": 0}, "structure": {"cell": {"a": 13.663, "c": 6.487}, "sites": [["Ba", "8e", 0.0207, 0.3062, 0.4534], ["Ga", "8e", 0.1431, 0.7556, 0.9477], ["Sn", "2a", 0, 0, 0], ["Se", "8e", 0.0138, 0.6417, 0.9559], ["Se", "8e", 0.0919, 0.8947, 0.7422], ["Se", "8e", 0.1961, 0.794, 0.2924]], "relaxed_in": "r²SCAN+rVV10", "starting_structure": "a measured one from the Crystallography Open Database"}, "notes_on_the_results": {"notes": ["Band gap in GLLB-SC, by GPAW, on the structure that r²SCAN+rVV10 gave: 2.77 eV, direct, at Γ.", "The Kohn–Sham levels lie 1.99 eV apart, and the derivative discontinuity raises the empty ones by 0.78 eV.", "Band gap in r²SCAN+rVV10 itself, by our DFT code in the ground state: 1.93 eV, direct, at Γ."]}, "run_times": {"this_calculation": ["GPAW, GLLB-SC ground state and band-edge search (42 atoms, 8 k-points): 86 min on 16 vCPUs (Intel Xeon)."]}}